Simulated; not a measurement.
{"formula": "Cu2SiSe3", "space_group": "Cmc2_1", "property": "spontaneous polarisation and its reversal", "method": {"name": "r²SCAN, by the Berry phase along a path from a relaxed non-polar structure, at 0 K", "program": "The DFT code, with our own scripts for that structure, the path, the branch and the barrier", "known_error": "No measurement tests this route's polarisation, but those of 22 ferroelectric phases were typically 28% from the measured ones in our tests."}, "notes": ["The polarisation by this route is the change from the reference, a non-polar structure halfway to the reversed crystal, on the one branch that the Berry phase follows over 7 points of a path from there to the crystal, which are interpolated and not relaxed. It is the charge that this route carries, and one that moves other atoms, or turns whole molecules, can give another size or the opposite sign.", "The reference was relaxed with its symmetry held, and is given with its own axes, origin and order of sites.", "The shifts of the crystal's sites run from the reference to the crystal, and are measured from the mean of the Se atoms.", "The reference is the top of the path. Another route could be easier.", "The ideal field comes from the path's steepest slope of the energy against the polarisation, with the whole crystal turning over at once. Real crystals switch at far lower fields, by moving the walls between domains, if they don't break down first.", "The search went on to far references, which take a large shear, or a shift of over 1.2 Å for some atom or 0.56 Å as a root mean square.", "Of six far references that were found, DFT was given only the two that a learned potential, PET-OMat, chose after relaxing each itself. No value here is the potential's.", "The remaining notes are on the crystal's structure and ground state.", "r²SCAN puts Cu's and Ag's filled d levels too high, so such a compound's gap is typically 0.6 to 1.1 eV too narrow, and can close."], "caution": "Some of these results are doubtful; see the notes after them.", "values": {"spontaneous_polarisation_μC_per_cm2": null, "switching_barrier_upper_bound_meV_per_atom": 200, "polar_well_depth_upper_bound_meV_per_atom": 200, "ideal_switching_field_upper_bound_MV_per_cm": 38.1, "polarisation_by_this_route_μC_per_cm2": 56.3, "its_components_along_the_axes_μC_per_cm2": {"c": 56.3}, "quanta_between_branches_μC_per_cm2": {"c": 41.3}, "shifts_along_the_polarisation_Å": {"Cu": 0.86, "Si": 0.68, "Se1": -0.11, "Se2": 0.05}, "reference_band_gap_eV": 1.0, "reference_energy_above_the_crystal_meV_per_atom": 200, "reference_structure": {"space_group": "Cmcm", "cell": {"a": 11.872, "b": 6.86, "c": 6.938}, "sites": [["Cu", "8g", 0.1672, 0.1626, 0.25], ["Si", "4c", 0, 0.6643, 0.25], ["Se", "4c", 0, 0.3408, 0.25], ["Se", "8g", 0.1612, 0.8246, 0.25]]}}, "structure": {"cell": {"a": 11.557, "b": 6.717, "c": 6.399}, "sites": [["Cu", "8b", 0.1627, 0.1639, 0], ["Si", "4a", 0, 0.3303, 0.4717], ["Se", "4a", 0, 0.3391, 0.8485], ["Se", "8b", 0.1639, 0.1739, 0.3731]], "relaxed_in": "r²SCAN", "starting_structure": "a calculated one from the Open Quantum Materials Database"}, "ground_state": {"method": "r²SCAN", "program": "dft", "energy_above_hull_meV_per_atom": 24, "magnetic_order": "none"}, "notes_on_the_results": {"notes": ["The polarisation is given as this route's and not as the crystal's, since the route breaks covalent bonds of Se and Si, and so doesn't show that a field could reverse the crystal.", "The path has a gap at every point that was calculated.", "A far one, in space group P-1, lies 264 meV per atom above the crystal. It gives no polarisation, since it has no gap, or one under 0.15 eV, in r²SCAN (whose gaps are usually too narrow).", "A far one, in space group I4/mmm, lies 270 meV per atom above the crystal. It gives no polarisation, since it has no gap, or one under 0.15 eV, in r²SCAN (whose gaps are usually too narrow)."]}, "run_times": {"this_property": ["r²SCAN relaxation, 8 runs (12 atoms): from 9 s (128 k-points, 2 steps) to 74 s (120 k-points, 18 steps) on 16 vCPUs (AMD EPYC), summing to 3.4 min.", "r²SCAN single point with band energies, 3 runs (12 atoms, 36 k-points): from 11 s (bands at 8 k-points) to 34 s (bands at 55 k-points) on 4 vCPUs (AMD EPYC), summing to 59 s.", "r²SCAN single point with Berry-phase polarisation, 7 runs (12 atoms, 5×5×5 k-mesh): 69 s to 2.3 min each on 4 vCPUs (AMD EPYC), summing to 10 min.", "The learned potential PET-OMat, screening of polarisation-switching paths (12 atoms, 6 paths): 26 s on 4 vCPUs (Intel Xeon).", "r²SCAN single point (12 atoms, 400 k-points): 28 s on 4 vCPUs (AMD EPYC).", "r²SCAN single point (12 atoms, 336 k-points): 34 s on 16 vCPUs (AMD EPYC).", "Together these used 1.9 vCPU-hours."]}}